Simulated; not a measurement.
{"reaction": "IrCp(CO)(NMe3) → IrCp(CO) + NMe3", "what": "Loss of NMe3 from carbonyl(cyclopentadienyl)(trimethylamine)iridium as a neutral molecule, in the gas", "ligands": {"Cp": "cyclopentadienyl", "CO": "carbonyl", "NMe3": "trimethylamine"}, "about": "Each species is calculated as one uncharged molecule in vacuum, in its lowest form found, whatever its form in a real solid, liquid or vapour. Molecules are chosen to fill series, and some have never been made.", "series": ["Loss of NMe3 from MCp(CO)(NMe3) as a neutral molecule, in the gas", "Loss of L from IrCp(CO)L as a neutral molecule, in the gas"], "method": {"program": "The DFT code, in Gaussian basis sets, with all electrons and scalar relativity (X2C).", "structures": "Shapes, conformers and spins were searched with the learned potential OrbMol-v2. The lowest few of each spin were then relaxed in PBE0-D3(BJ), which also gave the harmonic vibrations. That used x2c-TZVPPall on C and H, and the energies' basis on other atoms.", "energies": "Single points on those structures, each with a search for lower electronic states, in x2c-TZVPPall (quadruple zeta from K on) with added diffuse functions, and with no counterpoise correction. Open shells are unrestricted, and so is a singlet where that lowers it. Each species has the spin that is lowest in ωB97M-V, which is the main method. ωB97M(2) is a double hybrid. Its second-order term can fail badly for a partly filled d shell, above all in the first row.", "CCSD(T)": "On restricted Hartree–Fock orbitals, in x2c-TZVPPall, plus MP2's change on going to x2c-QZVPPall with added diffuse functions. Hf to Hg instead have cc-pwCVTZ-PP and cc-pwCVQZ-PP, with core potentials. The valence is correlated, with any shells just under it, and the rest is frozen. It isn't extrapolated to a complete basis.", "thermal_terms": "An ideal gas at 1 bar, of rigid rotors with PBE0-D3(BJ)'s unscaled harmonic vibrations. The entropy of modes under about 100 cm⁻¹ is damped by Grimme's formula. Only one conformer counts, so entropies and free energies of floppy molecules are rough. All the methods share these terms, and the spin–orbit shift.", "charges_and_bond_orders": "Intrinsic charges and spin populations come from the DFT code's own form of intrinsic atomic orbitals, and bond orders are Wiberg–Mayer indices in similar orbitals.", "spin_orbit_coupling": "Its shift is that of self-consistent two-component PBE0, in a triple-zeta basis with spin–orbit core potentials on heavy atoms. A light degenerate radical has its first-order lowering instead, and a free F, Cl or Br atom has its hydride's shift plus that lowering (an atom's from the DFT code's built-in PBE atom)."}, "check_against_measurements": "This reaction counts as unchecked, as the check had too few cases like it. On 25 measured binding enthalpies of neutral ligands (mostly CO on transition metals, and amines and ethers on group 13), ωB97M-V is off by a mean of 13 kJ/mol (12%), and misses the marks that were set beforehand.", "check_of_the_search": "Of 139 random reactions that were searched again, with 2.5 times the effort and other random starts, 0 of 263 species and 2 of 32 saddles came out over 4 kJ/mol lower. The largest fall in a barrier was 41 kJ/mol (13%). The reaction enthalpies moved by a mean of 0.1 kJ/mol (0.04%). That leaves out 1 whose repeat hadn't ended.", "doubts": ["Some of these results are doubtful; see the notes after them."], "products_less_reactants": {"enthalpy_at_298_K_kJ_per_mol": {"ωB97M-V": 163.2, "PBE0-D3(BJ)": 154.8, "r²SCAN-D4": 148.8, "ωB97M(2)": 188.6, "CCSD(T)": 180.9}, "agreement": "The 5 values agree on its sign. They span 40 kJ/mol, or 24% of ωB97M-V's.", "its_parts_kJ_per_mol": {"ωB97M-V electronic energy": 180.6, "spin–orbit shift": -7.5, "PBE0-D3(BJ) zero-point energy": -11.2, "heating to 298 K": 1.2}, "PBE0-D3(BJ)_entropy_at_298_K_J_per_mol_K": 189, "ωB97M-V_Gibbs_energy_at_1_bar_kJ_per_mol": {"298 K": 107, "500 K": 68, "700 K": 29}, "D3(BJ)_dispersion's_part_of_PBE0's_value_kJ_per_mol": 25.8}, "the_broken_bond_in_PBE0-D3(BJ)": {"ligand": "NMe3", "distances_Å": {"Ir–N": 2.157}, "bond_order": 0.39, "relaxed_force_constant_N_per_m": 163, "ligand's_intrinsic_charge_e": 0.26, "ligand's_Bader_charge_e": 0.18, "electronic_energy_to_part_the_unrelaxed_fragments_kJ_per_mol": 193, "their_relaxation_afterwards_kJ_per_mol": {"the rest": -14, "the ligand": -7}}, "ceilings_on_the_rate": {"method": "A rough ceiling, as no path was searched: the equilibrium constant, times the rate at which the two products would rejoin if every collision of hard spheres 5 Å across did so, and at most kT/h. A barrier to rejoining, a change of spin or the need to line up makes the real rate lower, perhaps by powers of ten. It's the forward rate alone, in the high-pressure limit, so a small molecule at a reactor's pressure can be far slower, and a surface far faster. The rates aren't checked against measurements, and an error of 10 kJ/mol changes one 8-fold at 300 °C. The methods share their entropies, whose error can be tenfold too, and isn't in the spread.", "200 °C": {"log10_of_the_rate_per_s": {"ωB97M-V": 1.7, "PBE0-D3(BJ)": 2.6, "r²SCAN-D4": 3.3, "ωB97M(2)": -1.1, "CCSD(T)": -0.3}, "spread_across_methods_in_powers_of_ten": 4.4, "in_ωB97M-V": {"set_by": "the products' parting", "ΔH_kJ_per_mol": 161, "log10_of_the_prefactor_of_exp(−ΔH/RT)_per_s": 19.5}}, "300 °C": {"log10_of_the_rate_per_s": {"ωB97M-V": 4.8, "PBE0-D3(BJ)": 5.6, "r²SCAN-D4": 6.1, "ωB97M(2)": 2.5, "CCSD(T)": 3.2}, "spread_across_methods_in_powers_of_ten": 3.6, "in_ωB97M-V": {"set_by": "the products' parting", "ΔH_kJ_per_mol": 160, "log10_of_the_prefactor_of_exp(−ΔH/RT)_per_s": 19.4}}, "400 °C": {"log10_of_the_rate_per_s": {"ωB97M-V": 7.0, "PBE0-D3(BJ)": 7.6, "r²SCAN-D4": 8.1, "ωB97M(2)": 5.0, "CCSD(T)": 5.6}, "spread_across_methods_in_powers_of_ten": 3.1, "in_ωB97M-V": {"set_by": "the products' parting", "ΔH_kJ_per_mol": 158, "log10_of_the_prefactor_of_exp(−ΔH/RT)_per_s": 19.3}}}, "species": [{"species": "IrCp(CO)(NMe3)", "name": "carbonyl(cyclopentadienyl)(trimethylamine)iridium", "formula": "C9H14IrNO", "spin": "singlet", "spins_tried": ["singlet", "triplet"], "starts_relaxed": {"by the learned potential": 38, "by DFT, until clearly higher": 4}, "in_PBE0-D3(BJ)": {"bonds_to_the_centre": [{"ligand": "Cp", "count": 1, "binds": "by 5 of its 5 possible donor atoms", "distances_Å": {"Ir–C": [2.164, 2.248, 2.282, 2.307, 2.309]}, "sum_of_those_bonds'_orders": 1.26, "ligand's_intrinsic_charge_e": -0.49}, {"ligand": "CO", "count": 1, "distances_Å": {"Ir–C": 1.802}, "bond_order": 1.37, "relaxed_force_constant_N_per_m": 501, "ligand's_intrinsic_charge_e": -0.28}, {"ligand": "NMe3", "count": 1, "distances_Å": {"Ir–N": 2.157}, "bond_order": 0.39, "relaxed_force_constant_N_per_m": 163, "ligand's_intrinsic_charge_e": 0.26}], "angles_degrees": {"C–Ir–Cp": [139], "C–Ir–N": [89], "Cp–Ir–N": [132]}, "centre's_charge_e": {"intrinsic": 0.51, "Bader": 0.47}, "dipole_moment_D": 4.62, "highest_filled_level_eV": -4.58, "orbital_gap_eV": 4.2, "zero_point_energy_kJ_per_mol": 569.1, "entropy_at_298_K_J_per_mol_K": 475, "strongest_harmonic_infrared_bands_[cm⁻¹,km/mol]": [[800, 60], [1494, 43], [2010, 995], [3009, 118], [3024, 104]], "atoms_Å": "Ir 0.000 0.000 0.000; C -0.545 0.811 2.062; C 0.822 1.077 1.869; C 0.971 1.957 0.740; C -0.310 2.215 0.218; C -1.253 1.457 0.994; H -0.978 0.209 2.844; H 1.625 0.715 2.492; H 1.898 2.372 0.378; H -0.544 2.853 -0.618; H -2.324 1.469 0.867; C -1.118 -0.959 -1.038; O -1.819 -1.591 -1.718; C 2.866 -0.874 0.013; N 1.611 -1.287 -0.632; C 1.356 -2.690 -0.263; C 1.810 -1.216 -2.090; H 3.084 0.158 -0.251; H 2.759 -0.954 1.092; H 3.689 -1.517 -0.319; H 1.208 -2.755 0.812; H 0.454 -3.038 -0.760; H 2.205 -3.318 -0.564; H 0.908 -1.550 -2.596; H 2.007 -0.185 -2.373; H 2.653 -1.855 -2.384"}}, {"species": "IrCp(CO)", "name": "carbonyl(cyclopentadienyl)iridium", "formula": "C6H5IrO", "spin": "triplet", "⟨S²⟩_in_ωB97M-V": 2.006, "spins_tried": ["singlet", "triplet"], "electronic_energies_of_other_low_spins_over_this_one_kJ_per_mol": {"broken-symmetry singlet (a mixture of spins, with ⟨S²⟩ = 0.63 in ωB97M-V)": {"ωB97M-V": 8.4, "PBE0-D3(BJ)": 7.5, "r²SCAN-D4": 9.2, "ωB97M(2)": 5.5}}, "starts_relaxed": {"by the learned potential": 82, "by DFT, until clearly higher": 2}, "in_PBE0-D3(BJ)": {"bonds_to_the_centre": [{"ligand": "Cp", "count": 1, "binds": "by 5 of its 5 possible donor atoms", "distances_Å": {"Ir–C": [2.229, 2.241, 2.242, 2.26, 2.26]}, "sum_of_those_bonds'_orders": 1.54, "ligand's_intrinsic_charge_e": -0.31}, {"ligand": "CO", "count": 1, "distances_Å": {"Ir–C": 1.846}, "bond_order": 1.23, "relaxed_force_constant_N_per_m": 412, "ligand's_intrinsic_charge_e": -0.17}], "angles_degrees": {"C–Ir–Cp": [141]}, "centre's_charge_e": {"intrinsic": 0.48, "Bader": 0.36}, "centre's_intrinsic_spin_population": 1.3, "dipole_moment_D": 3.27, "highest_filled_level_eV": -5.59, "orbital_gap_eV": 2.76, "zero_point_energy_kJ_per_mol": 241.9, "entropy_at_298_K_J_per_mol_K": 377, "strongest_harmonic_infrared_bands_[cm⁻¹,km/mol]": [[531, 17], [543, 12], [825, 65], [1023, 26], [2082, 1202]], "atoms_Å": "Ir 0.000 0.000 0.000; C 2.228 -0.115 0.357; C 1.585 -1.145 1.095; C 0.714 -0.533 2.043; C 0.826 0.880 1.889; C 1.759 1.138 0.847; H 2.937 -0.258 -0.443; H 1.730 -2.204 0.956; H 0.101 -1.047 2.766; H 0.293 1.625 2.457; H 2.049 2.111 0.486; C -0.408 0.523 -1.723; O -0.599 0.874 -2.799"}}, {"species": "NMe3", "name": "trimethylamine", "formula": "C3H9N", "smiles": "CN(C)C", "spin": "singlet"}], "notes_on_the_results": {"doubts": ["In ωB97M-V the broken-symmetry singlet (a mixture of spins, with ⟨S²⟩ = 0.63 in ωB97M-V) of IrCp(CO) is only 8 kJ/mol higher, which is too little to be sure of its spin."]}, "run_times": ["search over shapes, conformers and spins, with the learned potential OrbMol-v2, 3 runs (13 to 26 atoms): 18 to 214 s each on 4 vCPUs (AMD EPYC).", "PBE0-D3(BJ) relaxations and vibrations, in the DFT code (26 atoms): 663 s on 16 vCPUs (AMD EPYC).", "single points in four functionals, with PBE0's charges and bond orders, in the DFT code (26 atoms): 141 s on 16 vCPUs (AMD EPYC).", "PBE0-D3(BJ) relaxations and vibrations, in the DFT code (13 atoms): 584 s on 8 vCPUs (AMD EPYC).", "single points in four functionals, with PBE0's charges and bond orders, in the DFT code, 2 runs (13 atoms): 211 to 322 s each on 8 vCPUs (AMD EPYC).", "PBE0-D3(BJ) relaxations and vibrations, in the DFT code (13 atoms): 19 s on 4 vCPUs (AMD EPYC).", "single points in four functionals, with PBE0's charges and bond orders, in the DFT code (13 atoms): 40 s on 4 vCPUs (AMD EPYC).", "PBE0 single points without and with spin–orbit coupling, in the DFT code (26 atoms): 21 s on 8 vCPUs (AMD EPYC).", "CCSD(T) in a triple-zeta basis, and MP2 in a quadruple-zeta one, in the DFT code (26 atoms): 58 s on one H200.", "PBE0 single points without and with spin–orbit coupling, in the DFT code, 2 runs (13 atoms): 5 to 84 s each on 4 vCPUs (AMD EPYC).", "CCSD(T) in a triple-zeta basis, and MP2 in a quadruple-zeta one, in the DFT code, in which at least one calculation stopped for want of memory (13 atoms): 195 s on 16 vCPUs (AMD EPYC).", "CCSD(T) in a triple-zeta basis, and MP2 in a quadruple-zeta one, in the DFT code (13 atoms): 778 s on 32 vCPUs (AMD EPYC).", "CCSD(T) in a triple-zeta basis, and MP2 in a quadruple-zeta one, in the DFT code (13 atoms): 22 s on 8 vCPUs (AMD EPYC).", "PBE0-D3(BJ) single points of the two unrelaxed fragments, in the DFT code (13 atoms): 22 s on 8 vCPUs (AMD EPYC)."]}